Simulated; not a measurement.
{"title": "A matched pair for the selective deposition of Mo: MoCl₅, with SiMe₂(NMe₂)₂ as the inhibitor, on TiN(100) and on Al₂O₃", "precursor": "MoCl₅ [molybdenum pentachloride]", "inhibitor": "SiMe₂(NMe₂)₂ [bis(dimethylamino)dimethylsilane]", "co-reactant": "H₂ [hydrogen]", "series": ["Selective deposition: each precursor, after SiMe₂(NMe₂)₂ [bis(dimethylamino)dimethylsilane], on two surfaces. The first is bare TiN(100), and the second is amorphous Al₂O₃ with 7.2 OH per nm²", "Selective deposition: MoCl₅ [molybdenum pentachloride], after each inhibitor, on two surfaces. The first is bare TiN(100), and the second is amorphous Al₂O₃ with 7.2 OH per nm²"], "method": "Plane-wave PAW DFT, on periodic slabs. Learned potentials quenched any glass and proposed the poses and paths, and r²SCAN+rVV10 refined the lowest, so it gives the structures, bond lengths and charges. The other functionals' energies are single points on those structures, with hybrids only where the slab has a gap. A lower pose or path may exist, and only a few sorts of first reaction were searched. On a layer those were up to three sorts at what is left of the surface, and one attack on the inhibitor.", "known_errors": "Such calculations failed our test of whether they predict a measured selectivity. A kinetic rule, which we fixed beforehand, turned their energies into a call of growth on one surface, on the other, or with no selectivity. It was right for 22 of 50 published cases (44%), where always saying “no selectivity” is right for 25. Of the 25 selective cases it got 6 and had 3 backwards, and it called 9 of the other 25 selective. Where all the functionals agreed it was right for 19 of 38. On 24 further cases it got 11, as does that same guess. This tests the slabs, the energies and that rule together, and says nothing of any one energy's accuracy. The simpler comparisons of rates that are given here weren't tested themselves, and neither they nor the methods' agreement should be read as a forecast of whether or where a film grows. Each surface is one small, ideal patch, which is taken to stay as it is. A rate is that of the most reactive site that was found, however scarce, so a face with few such sites can seem as reactive as one with many. Steps, grain boundaries, dirt, later reactions, the precursor's decomposition in the gas and the growth of nuclei are left out, so a ratio of first steps' rates isn't a film's selectivity. This method's transition states missed our check against measurements: r²SCAN+rVV10 put 18 of 19, mostly of small molecules on silicon and metals, lower against the gas than experiments do, and was off by 0.38 eV on average (76% of their mean size, or 3.7 decades in a rate at 250 °C), and rev-vdW-DF2 by 0.30 eV (59%). A second check judged r²SCAN+rVV10's mean errors by pass marks that we fixed beforehand. Its measurements are mostly of small molecules, and its desorptions mostly of weakly bound ones, near 200 K. The 55 free-energy barriers to desorption from metals were 22% off, mostly too high, which passes, but is no better than guessing one value for all (rev-vdW-DF2 was 30% off, mostly too low, and misses). Without Au and Ag r²SCAN+rVV10's error is 32%, which would miss. The 31 on bare oxides and graphite were 18% off, which passes (rev-vdW-DF2 was 29% off, and misses). The 20 prefactors of desorption were 1.5 decades off, mostly too high, which only just passes, but is no better than guessing one value for all. The 16 free-energy barriers to a first reaction on metals were 26% off, mostly too low, which misses (rev-vdW-DF2 was 26% off, mostly too low, and misses). The 14 free-energy barriers to a layer's decomposition on metals were 51% off, mostly too high, which misses, and is no better than guessing one value for all (rev-vdW-DF2 was 50% off, and misses). The worst was four times too high, in a perfect layer that left its fragments no free site, and 3 more layers gave no value. The 10 chances that a precursor reacts at a collision were 4.2 decades off, too high in 8, which misses, and is no better than guessing one value for all (rev-vdW-DF2 was 4.0 decades off, too high in 8, and misses). About half of those references are our estimates from the dose that saturates a face, whereas the calculation is for its best site. The 12 chances that H₂ or CH₄ reacts at a collision with a metal were 1.6 decades off, too high in 12, which passes (rev-vdW-DF2 was 1.0 decades off, too high in 10, and passes). The 43 full layers' densities were 27% off, which misses. On metals the outcome was right for 42 of 43 molecules that react on heating, and 18 of 27 that leave whole, which misses. Another 5 of its slowest cases hadn't ended. No rate was checked for a precursor of Mo, Ru or Hf, on a native oxide, or for any precursor on a layer. The Al₂O₃ slab isn't in its lowest form. The values here count from the slab as it was prepared, unless they say otherwise.", "definitions": "Energies are electronic ones, in eV, with no zero-point term. A binding energy, a top and a reaction energy count from the surface and the molecule apart, and are negative where they lie lower. A reaction's top is its highest saddle, or what stands in for one, and its products may lie higher still. Its barrier is that top above the whole molecule's bound state, as it's given. No barrier was searched between that state and the gas or a path's start, so the desorption barrier is taken as the binding's size. A reaction's values are those of the site where its path was followed, and its product may lie lower at another. A table of the fastest reaction's rates takes each method's own fastest at each temperature. But on a layer each reaction's way in from the gas was followed too, and gives the top where it's the harder step. A layer's loss counts from the intact layer, with any co-reactant apart. It's that of one of the better-held molecules, so a weaker one may go sooner, and the last ones later. A method that has no value for it is given r²SCAN+rVV10's in the fates. Those and the uptakes are a freshly dosed layer's, before any co-reactant. A star marks what is bound to the surface, and ·H a molecule or ligand that has taken up a hydrogen.", "rates": {"about": "Rates are by transition-state theory, from each named method's energies on r²SCAN+rVV10's structures, with a value for each temperature. The spread is the range of the methods' logarithms. rev-vdW-DF2 and optB88-vdW are close kin, so their agreement shows little. Gases are ideal, with their translation, rigid rotation, symmetry number and spin. Calculated vibrations are r²SCAN+rVV10's harmonic ones, of the whole molecule and of the surface's light atoms that it engages. A small imaginary one counts as real, and any under 50 cm⁻¹ is raised to that. Vibrations from the clean face are r²SCAN+rVV10's harmonic ones for the same sort of state without the inhibitor, so they leave out any entropy that crowding takes. Estimated vibrations come from a rule of ours, which turns a gas's rigid motions into soft vibrations and is fitted to calculated ones, so their prefactors are only typical ones. On 919 calculated states, most of them outside that fit, it misses the free energy's thermal part by 12% on average (about 13-fold in a rate at 280 °C), and by far more with bulky ligands, so it's shifted to match a like calculated state where there is one. Every site is taken to cover 0.2 nm², to match the calculated one, to ignore its neighbours and to trap each molecule that strikes it while it's empty. Desorption follows from that by detailed balance. “At once” marks a constant over kT/h, about 10¹³ s⁻¹, where this theory fails and no spread is given. A reaction's rate is how fast an unreacted site is converted for good, if that were its only reaction. A product can fall back until its by-product leaves, or until a further step uses it up, which is assumed to take a second. Only the time that a site spends unreacted is counted, so a rate can exceed that step's. A layer's group that leaves as a molecule counts as lost only once it's in the gas. An H atom that splits off an arriving molecule on a metal is assumed not to return. The rate includes the wait for a molecule, so it can't exceed the collisions, and methods that all reach that limit may still differ on the barrier. Tunnelling, other conformers and a weakly bound molecule's free gliding are left out, so the spread isn't the whole error. These are single steps on an ideal face, and not rates of growth.", "celsius": [250, 400, 550], "pressures_Pa": {"precursor": 10, "inhibitor": 100, "co-reactant": 100}}, "surfaces": {"TiN(100)": {"is": "bare TiN(100)", "work_function_eV": {"r²SCAN+rVV10": 2.79}}, "Al₂O₃": {"is": "amorphous Al₂O₃ with 7.2 OH per nm²", "note": "This is one patch of 1.1 nm² of one glass, whose sites differ from each other and from other patches'.", "its_form_here": "These are the values of another form of the surface, 0.15 eV below the prepared one in r²SCAN+rVV10, to which it relaxed once a molecule was taken off.", "slab's_band_edges_from_the_vacuum_eV": {"r²SCAN+rVV10": {"highest_filled": -6.02, "lowest_empty": -1.62}, "HSE06-D3(BJ)": {"highest_filled": -6.81, "lowest_empty": -1.44}}}}, "precursor_on_the_clean_surfaces": {"TiN(100)": {"cell": "1.16 nm², 104 atoms before the gas, 3×3 k-points and 510 eV", "whole_molecule": {"held_by": "4 bonds between its Cl and the face's Ti and 1 bond between its Mo and the face's N", "shortest_distances_Å": {"its Cl to the face's Ti": 2.42, "its Mo to the face's N": 2.23}, "its_most_stretched_bond": "Mo–Cl, by 10%", "bader_charge_of_the_bound_molecule_e": -1.43, "binding_energy_eV": {"r²SCAN+rVV10": -6.57, "rev-vdW-DF2": -5.69, "optB88-vdW": -5.89, "spread": "0.88 eV (13%)"}, "vibrations": "calculated", "desorption": {"log10_prefactor_per_second_at_400_C": 18.9, "log10_rate_constant_per_second": {"r²SCAN+rVV10": [-43.1, -29.3, -20.5], "rev-vdW-DF2": [-34.6, -22.7, -15.1], "optB88-vdW": [-36.6, -24.2, -16.4], "spread": [8.5, 6.6, 5.4]}}}, "fastest_reaction_by_r²SCAN+rVV10_at_400_C": {"equation": "MoCl₅ → MoCl₄* + Cl*", "doubts": ["Some of these results are doubtful; see the notes after them."], "sort": "scission of its Mo–Cl bond", "lengths_at_its_top_Å": {"Mo–Cl, parting": 3.46}, "bader_charge_of_the_gas's_atoms_at_its_end_e": -1.78, "reaction_energy_eV": {"r²SCAN+rVV10": -6.79, "rev-vdW-DF2": -5.97, "optB88-vdW": -6.19, "spread": "0.82 eV (12%)"}, "vibrations": "calculated", "log10_prefactor_per_second_at_400_C": 12.8, "notes_on_the_results": {"doubts": ["By r²SCAN+rVV10 at 400 °C its product mostly falls back, so its rate rests on the assumed further step, and would be higher if that is quicker."]}}}}, "inhibitor_on_the_clean_surfaces": {"TiN(100)": {"cell": "1.16 nm², 104 atoms before the gas, 3×3 k-points and 510 eV", "whole_molecule": {"held_by": "2 bonds between its N and the face's Ti", "shortest_distances_Å": {"its N to the face's Ti": 2.5}, "its_most_stretched_bond": "Si–N, by 4%", "bader_charge_of_the_bound_molecule_e": -0.07, "binding_energy_eV": {"r²SCAN+rVV10": -1.43, "rev-vdW-DF2": -1.17, "optB88-vdW": -1.4, "spread": "0.26 eV (18%)"}, "vibrations": "calculated", "desorption": {"log10_prefactor_per_second_at_400_C": 20.2, "log10_rate_constant_per_second": {"r²SCAN+rVV10": [7.8, 10.6, 12.3], "rev-vdW-DF2": [10.3, 12.5, "at once"], "optB88-vdW": [8.2, 10.9, 12.6], "spread": [2.5, 1.9, null]}}}, "fastest_reaction_by_r²SCAN+rVV10_at_400_C": {"equation": "SiMe₂(NMe₂)₂ → SiMe₂(NMe₂)* + NMe₂*", "doubts": ["Some of these results are doubtful; see the notes after them."], "sort": "scission of its Si–NMe₂ bond", "lengths_at_its_top_Å": {"Si–N, parting": 2.28}, "bader_charge_of_the_gas's_atoms_at_its_end_e": 0.17, "reaction_energy_eV": {"r²SCAN+rVV10": -1.52, "rev-vdW-DF2": -1.19, "optB88-vdW": -1.42, "spread": "0.33 eV (22%)"}, "vibrations": "calculated", "log10_prefactor_per_second_at_400_C": 11.1, "notes_on_the_results": {"doubts": ["By r²SCAN+rVV10 at 400 °C its product mostly falls back, so its rate rests on the assumed further step, and would be higher if that is quicker.", "Its reaction energy is that of a lower form of the product, to which no way was calculated."]}}, "other_reactions": [{"equation": "SiMe₂(NMe₂)₂ → C₆H₁₇N₂Si* + H*, by C–H scission, with the H going to the face's N", "r²SCAN+rVV10": {"reaction_energy_eV": -0.26}, "notes_on_the_results": {"doubts": ["At 400 °C its product mostly falls back."]}}, {"equation": "SiMe₂(NMe₂)₂ → C₆H₁₇N₂Si* + H*, by C–H scission, on the face's metal atoms", "r²SCAN+rVV10": {"reaction_energy_eV": -1.25}}]}, "Al₂O₃": {"cell": "1.11 nm², 111 atoms before the gas, 1×1 k-points and 540 eV", "whole_molecule": {"held_by": "1 bond between its N and the face's Al and 1 hydrogen bond between its N and the face's H", "shortest_distances_Å": {"its N to the face's Al": 2.14, "its N to the face's H": 1.72}, "its_most_stretched_bond": "Si–N, by 6%", "bader_charge_of_the_bound_molecule_e": 0.06, "binding_energy_eV": {"r²SCAN+rVV10": -1.41, "rev-vdW-DF2": -1.26, "optB88-vdW": -1.57, "HSE06-D3(BJ)": -1.4, "ωB97M-V": -1.52, "spread": "0.31 eV (22%)"}, "vibrations": "calculated", "desorption": {"log10_prefactor_per_second_at_400_C": 20.9, "log10_rate_constant_per_second": {"r²SCAN+rVV10": [8.9, 11.6, "at once"], "rev-vdW-DF2": [10.3, 12.7, "at once"], "optB88-vdW": [7.4, 10.4, 12.3], "HSE06-D3(BJ)": [9.0, 11.6, "at once"], "ωB97M-V": [7.8, 10.7, 12.5], "spread": [2.9, 2.3, null]}}}, "fastest_reaction_by_r²SCAN+rVV10_at_400_C": {"equation": "O–H* + SiMe₂(NMe₂)₂ → O–SiMe₂(NMe₂)* + HNMe₂", "sort": "exchange of its NMe₂ with the face's O–H", "lengths_at_its_top_Å": {"O–H, parting": 1.28, "H–N, forming": 1.19, "Si–O, forming": 2.71}, "desorption_barrier_of_the_by_product_eV": {"r²SCAN+rVV10": 0.49, "rev-vdW-DF2": 0.39, "optB88-vdW": 0.53, "HSE06-D3(BJ)": 0.47, "ωB97M-V": 0.49, "spread": "0.14 eV (29%)"}, "vibrations": "calculated", "log10_prefactor_per_second_at_400_C": 11.6}, "other_reactions": [{"equation": "SiMe₂(NMe₂)₂ → SiMe₂(NMe₂)* + NMe₂*, with one of the face's OH pulled off it and onto the Si in the product's settled form, so that the unit has no bond to the face", "doubts": ["Some of these results are doubtful; see the notes after them."], "r²SCAN+rVV10": {"reaction_energy_eV": -1.44}, "notes_on_the_results": {"doubts": ["One of its bonds parts where no saddle was located, so its saddle is that of another stage.", "Its product is a neutral SiC₄H₁₃NO with no bond to the face, which could desorb. That wasn't calculated, so its rate isn't that of anything's staying, and leaves out any escape before that product falls back.", "Its reaction energy is that of a lower form of the product, to which no way was calculated."]}}]}}, "inhibitor_layers": {"TiN(100)": {"form": "a layer of SiC₄H₁₂N and C₂H₆N from SiMe₂(NMe₂)₂, held by Si–N and N–Ti bonds (SiMe₂(NMe₂)₂ → SiC₄H₁₂N* + C₂H₆N*)", "molecules_in_the_cell": 2, "molecules_per_nm2": 1.1, "height_Å": 4.0, "bonds_to_the_face_of_its_largest_fragment": {"Si–N": {"for_each_molecule": 1.0, "mean_Å": 1.73}, "N–Ti": {"for_each_molecule": 1.0, "mean_Å": 2.36}}, "share_of_the_face_hidden_from_above": 0.72, "widest_opening_from_above_Å": 2.9, "widest_opening_with_one_missing_Å": 9.0, "energy_of_adding_the_first_eV": {"r²SCAN+rVV10": -1.53, "rev-vdW-DF2": -1.19, "optB88-vdW": -1.41, "spread": "0.34 eV (22%)"}, "loss_by_heat": {"equation": "C₄H₁₂NSi* → CH₃* + C₃H₉NSi*", "doubts": ["Only the scission of one of each molecule's Si–C bonds was searched. Its other bonds may part far sooner.", "Some of these results are doubtful; see the notes after them."], "reaction_energy_eV": {"r²SCAN+rVV10": 1.44, "rev-vdW-DF2": 1.49, "optB88-vdW": 1.44, "spread": "0.05 eV (3%)"}, "vibrations": "calculated and estimated", "log10_rate_of_crossing_its_top_per_molecule_per_second": {"r²SCAN+rVV10": [-3.3, 0.3, 2.7], "rev-vdW-DF2": [-3.5, 0.2, 2.5], "optB88-vdW": [-3.6, 0.1, 2.4], "spread": [0.3, 0.2, 0.3]}, "notes_on_the_results": {"doubts": ["By r²SCAN+rVV10 at 400 °C its product mostly falls back, so its rate of crossing is an upper limit on its decomposing by this path.", "In C₄H₁₂NSi* → CH₃* + C₃H₉NSi* nothing was followed to the gas. Its products lie where the path ended, which may be far above their lowest places. So the molecule may decompose nearly as fast as it crosses that top."]}}, "loss_by_H₂": {"equation": "C₄H₁₂NSi* + H₂ → C₄H₁₃NSi + H*", "reaction_energy_with_the_by_product_in_the_gas_eV": {"r²SCAN+rVV10": 2.09, "rev-vdW-DF2": 1.86, "optB88-vdW": 2.05, "spread": "0.23 eV (11%)"}, "vibrations": "calculated", "log10_rate_per_molecule_per_second": {"r²SCAN+rVV10": [-19.1, -14.0, -10.7], "rev-vdW-DF2": [-18.4, -13.4, -10.2], "optB88-vdW": [-18.4, -13.4, -10.2], "spread": [0.7, 0.6, 0.5]}, "notes_on_the_results": {"doubts": ["Bonds other than its own changed too, and the energies include that."]}}}, "Al₂O₃": {"form": "a layer of SiC₄H₁₂N from SiMe₂(NMe₂)₂, held by Si–O bonds, in place of some of the face's H (SiMe₂(NMe₂)₂ + H* → SiC₄H₁₂N* + C₂H₇N)", "molecules_in_the_cell": 2, "molecules_per_nm2": 1.8, "height_Å": 3.6, "bonds_to_the_face": {"Si–O": {"for_each_molecule": 1.0, "mean_Å": 1.65}}, "hydrogen_bonds": {"the face's O–H to its N": {"for_each_molecule": 1.0, "mean_Å": 2.12}}, "share_of_the_face_hidden_from_above": 0.73, "widest_opening_from_above_Å": 3.0, "widest_opening_with_one_missing_Å": 7.0, "face's_protons_left_in_the_cell": {"O–H": 6}, "energy_of_adding_the_first_eV": {"r²SCAN+rVV10": -1.49, "rev-vdW-DF2": -1.36, "optB88-vdW": -1.55, "HSE06-D3(BJ)": -1.55, "ωB97M-V": -1.46, "spread": "0.19 eV (13%)"}, "loss_by_heat": {"equation": "C₄H₁₂NOSi* + H* → C₄H₁₃NOSi", "doubts": ["Some of these results are doubtful; see the notes after them."], "note": "In r²SCAN+rVV10 its top is crossed far faster than this, and the rate is set by the escape of what leaves.", "reaction_energy_with_the_by_product_adsorbed_eV": {"r²SCAN+rVV10": 0.38, "rev-vdW-DF2": 0.32, "optB88-vdW": 0.3, "HSE06-D3(BJ)": 0.41, "ωB97M-V": 0.39, "spread": "0.11 eV (29%)"}, "reaction_energy_with_the_by_product_in_the_gas_eV": {"r²SCAN+rVV10": 1.76, "rev-vdW-DF2": 1.56, "optB88-vdW": 1.81, "HSE06-D3(BJ)": 1.86, "ωB97M-V": 1.78, "spread": "0.30 eV (17%)"}, "vibrations": "calculated", "log10_rate_per_molecule_per_second": {"r²SCAN+rVV10": [3.5, 7.0, 9.2], "rev-vdW-DF2": [5.4, 8.5, 10.4], "optB88-vdW": [3.0, 6.6, 8.8], "HSE06-D3(BJ)": [2.5, 6.2, 8.6], "ωB97M-V": [3.3, 6.9, 9.0], "spread": [2.9, 2.3, 1.8]}, "notes_on_the_results": {"doubts": ["The layer is crowded, in that its weakest molecule gains 0.3 eV less than a lone one in r²SCAN+rVV10. Any one molecule's loss can relieve that, so a fast loss may only thin the layer."]}}, "loss_by_H₂": {"equation": "C₄H₁₂NOSi* + H₂ → C₄H₁₃NOSi + H*", "doubts": ["Where a top has no imaginary vibration, its softest one is taken as the reaction's.", "Some of these results are doubtful; see the notes after them."], "reaction_energy_with_the_by_product_in_the_gas_eV": {"r²SCAN+rVV10": 2.37, "rev-vdW-DF2": 2.23, "optB88-vdW": 2.53, "HSE06-D3(BJ)": 2.31, "ωB97M-V": 2.36, "spread": "0.30 eV (13%)"}, "vibrations": "calculated", "log10_rate_per_molecule_per_second": {"r²SCAN+rVV10": [-15.1, -11.0, -8.4], "rev-vdW-DF2": [-15.1, -11.0, -8.4], "optB88-vdW": [-15.6, -11.3, -8.6], "HSE06-D3(BJ)": [-14.5, -10.5, -8.0], "ωB97M-V": [-14.6, -10.6, -8.1], "spread": [1.1, 0.8, 0.6]}, "notes_on_the_results": {"doubts": ["Its top has no imaginary vibration among the atoms that were moved, so it's very flat, or needs more of the face to move.", "The layer is crowded, in that its weakest molecule gains 0.3 eV less than a lone one in r²SCAN+rVV10. Any one molecule's loss can relieve that, so a fast loss may only thin the layer."]}}}}, "precursor_on_a_full_layer": {"TiN(100)": {"note": "These take the layer as given, though r²SCAN+rVV10 doesn't show it to stay at 400 or 550 °C.", "cell": "1.78 nm², with 214 atoms in the slab and its layer, 2×2 k-points and a cutoff of 510 eV", "not_searched": ["No further reaction was searched, since in the learned potential the precursor reacts freely with the face itself."], "whole_molecule": {"held_by": "bonding of its Cl to the face's Ti", "shortest_distances_Å": {"its Cl to the face's Ti": 2.5}, "height_of_its_Mo_above_the_undisturbed_layer's_highest_heavy_atom_Å": 1.2, "bader_charge_of_the_bound_molecule_e": -1.59, "binding_energy_eV": {"r²SCAN+rVV10": -4.62, "rev-vdW-DF2": -3.52, "optB88-vdW": -3.9, "spread": "1.10 eV (24%)"}, "vibrations": "estimated", "desorption": {"log10_prefactor_per_second_at_400_C": 19.3, "log10_rate_constant_per_second": {"r²SCAN+rVV10": [-24.4, -14.7, -8.5], "rev-vdW-DF2": [-13.8, -6.4, -1.8], "optB88-vdW": [-17.4, -9.2, -4.1], "spread": [10.6, 8.3, 6.7]}}}}, "Al₂O₃": {"note": "These take the layer as given, though r²SCAN+rVV10 doesn't show it to stay at 250 or 400 or 550 °C.", "cell": "1.11 nm², with 145 atoms in the slab and its layer, 1×1 k-points and a cutoff of 540 eV", "not_searched": ["The products of scission of its Mo–Cl bond didn't keep their bonds as DFT relaxed them."], "whole_molecule": {"held_by": "no bond or hydrogen bond, going by distances", "shortest_distances_Å": {"its Cl to an inhibitor's H": 2.53}, "height_of_its_Mo_above_the_undisturbed_layer's_highest_heavy_atom_Å": 1.8, "bader_charge_of_the_bound_molecule_e": -0.29, "binding_energy_eV": {"r²SCAN+rVV10": -0.68, "rev-vdW-DF2": -0.62, "optB88-vdW": -0.84, "HSE06-D3(BJ)": -0.66, "spread": "0.22 eV (32%)"}, "vibrations": "estimated", "desorption": {"log10_prefactor_per_second_at_400_C": 16.5, "log10_rate_constant_per_second": {"r²SCAN+rVV10": [11.4, 12.6, "at once"], "rev-vdW-DF2": [12.0, 13.0, "at once"], "optB88-vdW": [9.9, 11.4, 12.3], "HSE06-D3(BJ)": [11.6, 12.7, "at once"], "spread": [2.1, 1.6, null]}}}, "other_reactions": [{"equation": "O–[C₄H₁₂NSi]* + MoCl₅ → O–MoCl₄* + [C₄H₁₂NSi]Cl, where the inhibitor's group is in square brackets", "doubts": ["Some of these results are doubtful; see the notes after them."], "r²SCAN+rVV10": {"reaction_energy_with_the_by_product_in_the_gas_eV": -0.78}, "notes_on_the_results": {"doubts": ["Its saddle wasn't followed down to the reactants and the products.", "Other bonds changed too, or an inhibitor was pushed up, and the energies include that."]}}], "notes_on_the_results": {"doubts": ["The whole precursor binds more strongly once it has entered between the inhibitors, which is listed as a reaction."]}}}, "precursor_on_a_layer_with_one_molecule_missing": {"TiN(100)": {"note": "These take the layer as given, though r²SCAN+rVV10 doesn't show it to stay at 400 or 550 °C.", "cell": "1.78 nm², with 187 atoms in the slab and its layer, 2×2 k-points and a cutoff of 510 eV", "not_searched": ["No further reaction was searched, since in the learned potential the precursor reacts freely with the face itself."], "whole_molecule": {"held_by": "bonding of its Cl to the face's Ti and bonding of its Mo to the face's N", "shortest_distances_Å": {"its Cl to the face's Ti": 2.44}, "height_of_its_Mo_above_the_undisturbed_layer's_highest_heavy_atom_Å": -0.6, "bader_charge_of_the_bound_molecule_e": -1.58, "binding_energy_eV": {"r²SCAN+rVV10": -6.82, "rev-vdW-DF2": -5.91, "optB88-vdW": -6.16, "spread": "0.91 eV (13%)"}, "vibrations": "estimated", "desorption": {"log10_prefactor_per_second_at_400_C": 19.3, "log10_rate_constant_per_second": {"r²SCAN+rVV10": [-45.6, -31.2, -22.0], "rev-vdW-DF2": [-36.9, -24.3, -16.4], "optB88-vdW": [-39.2, -26.2, -17.9], "spread": [8.7, 6.9, 5.6]}}}, "fastest_reaction_by_r²SCAN+rVV10_at_400_C": {"equation": "MoCl₅ → MoCl₄* + Cl*", "doubts": ["Some of these results are doubtful; see the notes after them."], "sort": "scission of its Mo–Cl bond", "lengths_at_its_top_Å": {"Mo–Cl, parting": 3.46}, "reaction_energy_eV": {"r²SCAN+rVV10": -7.03, "rev-vdW-DF2": -6.21, "optB88-vdW": -6.47, "spread": "0.82 eV (12%)"}, "vibrations": "from the clean face and estimated", "log10_prefactor_per_second_at_400_C": 13.2, "notes_on_the_results": {"doubts": ["By r²SCAN+rVV10 at 400 °C its product mostly falls back, so its rate rests on the assumed further step, and would be higher if that is quicker."]}}}, "Al₂O₃": {"note": "These take the layer as given, though r²SCAN+rVV10 doesn't show it to stay at 250 or 400 or 550 °C.", "cell": "1.11 nm², with 128 atoms in the slab and its layer, 1×1 k-points and a cutoff of 540 eV", "whole_molecule": {"held_by": "bonding of its Mo to the face's O and hydrogen bonding of its Cl to the face's H", "shortest_distances_Å": {"its Cl to the face's H": 2.52, "its Mo to the face's O": 2.15}, "height_of_its_Mo_above_the_undisturbed_layer's_highest_heavy_atom_Å": -0.2, "bader_charge_of_the_bound_molecule_e": -0.18, "binding_energy_eV": {"r²SCAN+rVV10": -1.7, "rev-vdW-DF2": -1.49, "optB88-vdW": -1.74, "HSE06-D3(BJ)": -1.79, "spread": "0.30 eV (18%)"}, "vibrations": "estimated", "desorption": {"log10_prefactor_per_second_at_400_C": 17.9, "log10_rate_constant_per_second": {"r²SCAN+rVV10": [1.4, 5.1, 7.4], "rev-vdW-DF2": [3.4, 6.7, 8.7], "optB88-vdW": [1.0, 4.8, 7.2], "HSE06-D3(BJ)": [0.4, 4.4, 6.8], "spread": [3.0, 2.3, 1.9]}}}, "fastest_reaction_by_r²SCAN+rVV10_at_400_C": {"equation": "O–H* + MoCl₅ → O–MoCl₄* + HCl", "doubts": ["Some of these results are doubtful; see the notes after them."], "sort": "exchange of its Cl with the face's O–H", "lengths_at_its_top_Å": {"O–H, parting": 1.25, "H–Cl, forming": 1.51, "Mo–O, forming": 1.88}, "reaction_energy_with_the_by_product_in_the_gas_eV": {"r²SCAN+rVV10": -1.6, "rev-vdW-DF2": -1.4, "optB88-vdW": -1.58, "HSE06-D3(BJ)": -1.9, "spread": "0.50 eV (31%)"}, "desorption_barrier_of_the_by_product_eV": {"r²SCAN+rVV10": 0.42, "rev-vdW-DF2": 0.43, "optB88-vdW": 0.51, "HSE06-D3(BJ)": 0.45, "spread": "0.09 eV (21%)"}, "vibrations": "calculated and from the clean face and estimated", "log10_prefactor_per_second_at_400_C": 13.2, "notes_on_the_results": {"doubts": ["Other bonds changed too, or an inhibitor was pushed up, and the energies include that."]}}, "other_reactions": [{"equation": "MoCl₅ → MoCl₄* + Cl*", "doubts": ["Some of these results are doubtful; see the notes after them."], "r²SCAN+rVV10": {"reaction_energy_eV": -1.51}, "notes_on_the_results": {"doubts": ["At 400 °C its product mostly falls back.", "Other bonds changed too, or an inhibitor was pushed up, and the energies include that."]}}, {"equation": "O–[C₄H₁₂NSi]* + MoCl₅ → O–MoCl₄* + [C₄H₁₂NSi]Cl, where the inhibitor's group is in square brackets", "doubts": ["Some of these results are doubtful; see the notes after them."], "r²SCAN+rVV10": {"reaction_energy_with_the_by_product_in_the_gas_eV": -0.71}, "notes_on_the_results": {"doubts": ["Its saddle wasn't followed down to the reactants and the products.", "Other bonds changed too, or an inhibitor was pushed up, and the energies include that."]}}]}}, "comparison": {"about": "These are calculated steps on ideal slabs, and no forecast of whether or where a film grows, even where the methods agree. A rule that we built on such steps called 22 of 50 published cases of selective deposition rightly (44%), where always saying “no selectivity” gets 25. What follows comes from the same states as the rates above. The precursor's uptake is how often an empty site gains it for at least a second. Where the bound molecule stays that long, every collision is assumed to count, less any that a calculated saddle before that state turns back. Otherwise it's the collisions times the chance of its likeliest reaction that leaves its central atom there. It has a range where a product can fall back or carry that atom off, or where the whole molecule, if it ignored its neighbours, would fill most sites but leaves within a second, as the further step that uses that state up takes a second or no time. Where r²SCAN+rVV10 has a by-product leave within that second, its calculated exit is the further step, and gives no range. By our own criterion the inhibitor stays where a lone molecule takes the layer's form within 100 s at 100 Pa, and then can't return to the gas within a second. A form that loses an H to a metal, or an acidic one to a bare metallic nitride's N or a metal's adsorbed O (whose hop to the metal is assumed), stays instead unless it's over 0.2 eV uphill in free energy, with that H adsorbed or gone as H₂ at 0.1 Pa, and always where we lack the H's energy. The layer is then taken to be complete, unless heat removes one of its molecules, or takes one over the top of a scission on a metal (other than a β hydrogen's), within a second, which may only thin it, and the precursor then has no rate. Nor has it where a form that wouldn't last crosses such a top, or loses one of two fragments other than H, sooner than it returns to the gas. Otherwise, where no form stays the surface is taken to be clean, though a few molecules may still break there, and where only another form does, whose layer wasn't calculated, the precursor has no rate. A layer is full by our own cut-off on what a further molecule gains, and a missing molecule's site is as it was before the inhibitor came. Further bonds, cross-links and reactions of a molecule's leftover ligands are left out, and only a few sorts of loss were searched. A form that has given off a by-product is assumed not to return, though on a hydroxylated oxide it might, by taking a neighbouring OH's proton.", "the_inhibitor's_fate": {"TiN(100)": {"note": "These leave out a possible way of decomposing, which wasn't searched.", "r²SCAN+rVV10": ["stays", "doesn't stay", "doesn't stay"], "rev-vdW-DF2": ["doesn't stay", "doesn't stay", "doesn't stay"], "optB88-vdW": ["stays", "doesn't stay", "doesn't stay"]}, "Al₂O₃": {"r²SCAN+rVV10": ["thins or decomposes", "thins or decomposes", "thins or decomposes"], "rev-vdW-DF2": ["thins or decomposes", "thins or decomposes", "thins or decomposes"], "optB88-vdW": ["thins or decomposes", "thins or decomposes", "thins or decomposes"], "HSE06-D3(BJ)": ["thins or decomposes", "thins or decomposes", "thins or decomposes"], "ωB97M-V": ["thins or decomposes", "thins or decomposes", "thins or decomposes"]}}, "log10_of_the_precursor's_uptake_on_TiN(100)_over_that_on_Al₂O₃": {"without the inhibitor": {"r²SCAN+rVV10": [0.0, 0.0, 0.0], "rev-vdW-DF2": [0.0, 0.0, 0.0], "optB88-vdW": [0.0, 0.0, 0.0], "spread": [0.0, 0.0, 0.0]}}, "at_400_C": {"the inhibitor": "By r²SCAN+rVV10, on TiN(100) the inhibitor doesn't stay, and on Al₂O₃ it thins or decomposes. On Al₂O₃ heat removes a better-held molecule of the layer in about 10^-7 s (C₄H₁₂NOSi* + H* → C₄H₁₃NOSi, +1.8 eV). What that leaves can differ from the calculated gap.", "without the inhibitor": "By r²SCAN+rVV10, on TiN(100) the precursor binds by 6.6 eV and stays, and is assumed to be taken up at every collision, which is an upper limit, as any barrier on its way in is left out. On Al₂O₃ the precursor is taken up by reacting (O–H* + MoCl₅ → O–MoCl₄* + HCl), at about 10^4 s⁻¹. On Al₂O₃ part of that reaction's way has no calculated top, so the rate may be too high. Its calculated uptake is within tenfold on the two by all 3 methods. It's over 1 s⁻¹ on both by all 3 methods."}}, "run_times": {"about": "Measured hours of all the calculations that this pair draws on, most of which other records share. A card is a GPU.", "programs": ["dft", "dft", "PET-MAD-S 1.6.0", "simple-dftd3 1.7"], "r²SCAN+rVV10": {"core_hours": 1449.05}, "rev-vdW-DF2": {"core_hours": 104.77}, "optB88-vdW": {"core_hours": 109.02}, "HSE06-D3(BJ)": {"core_hours": 2.51, "card_hours": 0.34}, "ωB97M-V": {"core_hours": 2.51, "card_hours": 0.25}, "searches, and other runs": {"core_hours": 667.61, "card_hours": 0.28}}}